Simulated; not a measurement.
{"formula": "RbI", "space_group": "Fm-3m", "property": "the band gap in LAK, TASK, mTASK or HLE17, semilocal stand-ins for a hybrid", "method": {"name": "a meta-GGA made for gaps, starting from the crystal as relaxed in r²SCAN+rVV10", "program": "VASP 6.6.1", "settings": {"functional": "TASK"}, "run_in": "TASK", "in_general": "Each meta-GGA is self-consistent on the ground state's structure and magnetic order, without spin–orbit coupling. In our tests against measured gaps, mean errors for s–p semiconductors and wide-gap insulators were: TASK +0.1 and −0.5 eV, mTASK +0.4 and +0.5, LAK −0.2 and −2.4, HLE17 −0.3 and −1.7, and r²SCAN −0.6 and −2.5. All were low for oxides with empty d shells, and TASK averaged −0.7 in oxides and fluorides. VASP gives the levels, and our own scripts find the band edges. Any check in GPAW calls Libxc through a wrapper of our own for LAK and HLE17, and makes some of its PAW files afresh."}, "structure": {"cell": {"a": 7.303}, "sites": [["Rb", "4a", 0, 0, 0], ["I", "4b", 0.5, 0.5, 0.5]], "relaxed_in": "r²SCAN+rVV10", "starting_structure": "a measured one from the Crystallography Open Database"}, "values": {"band_gap_in_TASK_in_eV": 7.06, "excess_of_the_least_direct_gap_over_the_band_gap_in_TASK_in_eV": 0}, "notes_on_the_results": {"notes": ["Band gap in TASK, by VASP, on the structure that r²SCAN+rVV10 gave: 7.06 eV, direct, at Γ.", "Band gap in r²SCAN+rVV10 itself, by our DFT code in the ground state: 4.43 eV, direct, at Γ."]}, "run_times": {"this_calculation": ["VASP, TASK ground state and band-edge search (2 atoms, 5×5×5 k-mesh): 36 s on 16 vCPUs (AMD EPYC)."]}}